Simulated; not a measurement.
{"formula": "LaSn2Ge", "space_group": "P4/mmm", "property": "plasma frequency and Fermi velocity", "method": {"name": "r²SCAN", "program": "The DFT code and BoltzTraP2 26.3.1", "known_error": "In our tests on 28 metals, its plasma frequencies missed the measured ones by 13% in the median and were mostly too high, most of all in the magnets Fe and FeSn, at 1.7 and 2.6 times the measured."}, "notes": ["BoltzTraP2 interpolated the bands from 1200 irreducible k-points. The sums over the Fermi surface are at 300 K, without spin–orbit coupling. The plasma frequency is Drude's, unscreened. All electrons are taken to have one mean free path λ, which isn't calculated. Correlations that make electrons heavier are left out.", "The remaining notes are on the crystal's structure and ground state.", "r²SCAN puts grey tin, the reference for Sn, about 0.1 eV per atom too far below white tin, the metal (against the real difference in Mehl et al., arXiv:2010.07168). So a metal's formation energy can be about 0.1 eV too high for each Sn atom, as our fit to measured intermetallics also finds, with a wide scatter. That changes its energy above the hull only where elemental Sn is a competing phase."], "structure": {"cell": {"a": 4.582, "c": 4.904}, "sites": [["La", "1a", 0, 0, 0], ["Sn", "2e", 0, 0.5, 0.5], ["Ge", "1c", 0.5, 0.5, 0]], "relaxed_in": "r²SCAN", "starting_structure": "a calculated one from the Alexandria database"}, "values": {"plasma_frequency_eV": 6.89, "rms_fermi_velocity_1e5_m_per_s": 9.39, "resistivity_times_mean_free_path_1e-16_ohm_m2": 10.5, "lowest_plasma_frequency_eV": 6.67, "highest_plasma_frequency_eV": 7.31, "resistivity_times_mean_free_path_along_best_axis_1e-16_ohm_m2": 9.33, "resistivity_times_mean_free_path_along_worst_axis_1e-16_ohm_m2": 11.2}, "ground_state": {"method": "r²SCAN", "program": "dft", "energy_above_hull_meV_per_atom": 80, "magnetic_order": "none"}, "notes_on_the_results": {"notes": ["The plasma frequency is 6.67 eV in the ab plane and 7.31 along c, with a root mean square of 6.89. On their own k-mesh, these sums have 0.53 states per eV and atom at the Fermi level.", "The resistivity times λ is 11.2 × 10⁻¹⁶ Ω m² in the ab plane and 9.33 along c, with a harmonic mean of 10.5."]}, "run_times": {"this_property": ["r²SCAN single point with band energies, 6 runs (4 atoms, 432 k-points): from 13 s (bands at 80 k-points) to 17 s (bands at 320 k-points) on 4 vCPUs (AMD EPYC), summing to 87 s.", "r²SCAN single point with band energies (4 atoms, 432 k-points, bands at 1,200 k-points): 10 s on 16 vCPUs (AMD EPYC).", "BoltzTraP2, band interpolation and Boltzmann transport, 4 runs (4 atoms, 4 bands): from 13 s (448 irreducible k-points) to 22 s (1,200 irreducible k-points) on 4 vCPUs, summing to 64 s.", "Together these used 13 vCPU-minutes."]}}